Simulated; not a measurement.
{"formula": "Pd2Te3", "space_group": "Pmmn", "property": "effective masses", "method": {"name": "r²SCAN+rVV10 without spin–orbit coupling or phonons, as the bare bands' conductivity masses, averaged over each edge's carriers at 300 K", "program": "The DFT code and BoltzTraP2 26.3.1"}, "notes": ["The layers lie in the ab plane.", "A carrier's mass is the harmonic mean over directions.", "The distance to the next band is the least at one k-point, among the states within 0.1 eV of the edge.", "Coordinates of k are in the reciprocal axes of the conventional cell.", "The remaining notes are on the crystal's structure and ground state.", "Without spin–orbit coupling, a narrow gap in r²SCAN+rVV10 of a compound of Sb, Te, Hg or Tl can be too wide as well as too narrow."], "caution": "Some of these results are doubtful; see the notes after them.", "structure": {"origin_choice": 2, "cell": {"a": 6.021, "b": 6.532, "c": 7.267}, "sites": [["Pd", "4c", 0, 0, 0], ["Te", "2a", 0.25, 0.25, 0.2021], ["Te", "4e", 0.25, 0.0386, 0.708]], "relaxed_in": "r²SCAN+rVV10", "starting_structure": "a calculated one from the Open Quantum Materials Database"}, "values": {"electron_mass_mₑ": 0.46, "electron_masses_by_direction_mₑ": {"along c": 0.37, "along a": 0.52, "along b": 0.53}, "electron_mass_within_layers_mₑ": 0.53, "electron_density_of_states_mass_mₑ": 0.75, "effective_density_of_conduction_states_at_300_K_per_cm3": 1.6e+19, "conduction_bottom_at": "zone-boundary point k = (0.5, 0.5, 0.5)", "distance_to_the_next_conduction_band_eV": 0.0, "hole_mass_mₑ": 0.5, "hole_masses_by_direction_mₑ": {"along a": 0.35, "along b": 0.53, "along c": 0.77}, "hole_mass_within_layers_mₑ": 0.42, "hole_density_of_states_mass_mₑ": 1.3, "effective_density_of_valence_states_at_300_K_per_cm3": 3.7e+19, "valence_top_at": "near k = (0.33, 0.33, 0)", "distance_to_the_next_valence_band_eV": 0.02}, "ground_state": {"method": "r²SCAN+rVV10", "program": "dft", "energy_above_hull_meV_per_atom": 93, "magnetic_order": "none"}, "notes_on_the_results": {"notes": ["Two bands meet at the conduction bottom, to within 5 meV.", "HSE06 puts the conduction bottom at Γ, so the electrons' masses may differ from these.", "The gap of these bands, 0.31 eV, is well under HSE06's with spin–orbit coupling, 0.54, so their edges may be other states than the real ones, or have other shapes.", "The remaining notes are on the crystal's structure and ground state.", "Another structure of this formula, one from OQMD in space group P-3m1, lies 81 meV per atom below the crystal."], "on_the_method": {"known_error": "These bands' gap is far from HSE06's, which our tests don't cover, and a light band's mass can then be off by a factor of two or more."}}, "run_times": {"this_property": ["r²SCAN+rVV10 single point with band energies, 6 runs (10 atoms, 96 k-points): from 5 s (bands at 45 k-points) to 25 s (bands at 320 k-points) on 16 vCPUs, summing to 1.7 min.", "r²SCAN+rVV10 single point with band energies (10 atoms, 96 k-points, bands at 1 k-point): 12 s on 4 vCPUs (Intel Xeon).", "BoltzTraP2, band interpolation and Boltzmann transport (10 atoms, 4 bands, 776 irreducible k-points): 21 s on 4 vCPUs (AMD EPYC).", "Together these used 30 vCPU-minutes."]}}